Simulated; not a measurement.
{"formula": "Fe5NiSi2", "space_group": "P-4m2", "property": "optical response and colour of a metal", "method": {"name": "r²SCAN", "program": "dft", "known_error": "In our tests on 21 metals, its reflectance near 633 nm missed the measured one by 4 percentage points in the median, but by 19 to 28 in copper, TiN and AuAl₂, and in an earlier test by 38 in VN."}, "notes": ["The spectrum is that of independent particles, without local fields or spin–orbit coupling. The free electrons' damping isn't calculated, but taken as 0.1 eV. The transitions between bands are smeared by 0.1 eV, and their lifetimes, which would smooth peaks and dips, are left out.", "A reflectance is a flat surface's at normal incidence, and the colour is that of its mirror reflection in daylight. They and ε are means over polarisations. The film is free-standing and has that mean ε, and the sunlight is AM1.5G. The sphere is far smaller than the wavelength, and a value for a range is a mean over photon energy.", "These are the figures of the magnetic order that is given, and can change much with that order. The plasma energy and colour can be far off if the moments are false.", "The lowest plasmon is taken as the first energy at which ε₁ rises through zero with an ε₂ under 2, or under 5 if that zero is sharp. The strongest peak of energy loss can lie far higher. Over 8 eV ε₁ often grazes zero, so the plasmon can be many eV wide, and another zero could have counted. Its energy hasn't been tested against measurement.", "The remaining notes are on the crystal's structure and ground state.", "r²SCAN can give a metal moments that are too large, or that the real one lacks, and can choose the wrong order."], "structure": {"cell": {"a": 3.98, "c": 5.596}, "sites": [["Fe", "1a", 0, 0, 0], ["Fe", "1b", 0.5, 0.5, 0], ["Fe", "1c", 0.5, 0.5, 0.5], ["Fe", "2g", 0, 0.5, 0.244], ["Ni", "1d", 0, 0, 0.5], ["Si", "2g", 0, 0.5, 0.7456]], "relaxed_in": "r²SCAN", "starting_structure": "a guess, made by putting other elements into another crystal's structure, and relaxing or resizing it with learned potentials"}, "values": {"unscreened_plasma_energy_of_free_electrons_eV": 5.62, "least_unscreened_plasma_energy_over_polarisations_eV": 5.45, "polarisation_of_plasmon_and_onset": "none, as they are those of the mean ε", "lowest_plasmon_eV": 19.98, "interband_onset_eV": null, "reflectance_percent": {"450 nm": 55, "550 nm": 53, "633 nm": 56, "650 nm": 56}, "permittivity_at_633_nm": {"ε1": -1.1, "ε2": 22}, "interband_ε2": {"0.5 eV": 22, "0.75 eV": 17, "1 eV": 18, "1.25 eV": 16, "1.5 eV": 19, "2 eV": 21, "3 eV": 12, "5 eV": 7.3}, "plasmonic_quality_−ε1/ε2_at_633_nm": 0.05, "colour_CIELAB": {"L*": 78, "a*": 2, "b*": 0, "C*": 2}, "sunlight_absorbed_by_an_opaque_piece_percent": 41, "daylight_through_a_10_nm_film_percent": 23, "width_of_hyperbolic_range_eV": 0.0, "absorption_of_a_small_sphere_in_water_um2_per_um3": {"400 to 700 nm": 16, "700 to 1350 nm": 6.5}, "mean_interband_ε2_from_800_to_2500_nm": 17}, "ground_state": {"method": "r²SCAN", "program": "dft", "energy_above_hull_meV_per_atom": 0, "magnetic_order": "ferromagnetic"}, "notes_on_the_results": {"notes": ["The free electrons' plasma energy is 5.62 eV (5.7 across c and 5.5 along c). The mean ε₁ first rises through zero at 1.38 eV, but with an ε₂ of 17 that is too damped to count as a plasmon. The lowest zero that is sharp, or has little loss, is the plasmon at 19.98 eV.", "Up to 8 eV, the mean ε₂ of the transitions between bands has a local peak of 23 at 1.8 eV. It is already over 1 at 0.3 eV, the lowest energy that is looked at, so no onset is given. A clear window, in which it stays under 1 just above the plasmon, is looked for only where the plasmon lies under 5 eV.", "At 633 nm, by axis, ε is −2.2 + 23i across c and 1.1 + 21i along c. Depending on the polarisation, it reflects 57% across c and 54% along c, a contrast of 4 points by the unrounded values.", "Between 0.5 and 5 eV, a small sphere of it in water absorbs with its most prominent peak at 1.32 eV, where its cross-section for each volume is 8.5 μm² per μm³ and ε is −1.5 + 15i for the polarisation that absorbs most. By 5 eV that cross-section has risen further, to 57. The sphere's plasmon needs ε₁ near −3.5 and a small ε₂.", "From 1.83 eV to 2.04 eV, ε₁ is negative for one polarisation and positive for another, and that is the widest of several such stretches. But to count as hyperbolic it has to be larger in size than ε₂ in both, and no such range is 0.05 eV wide. Within that stretch it comes nearest at 1.91 eV, where ε is −1.5 + 23i across c and 1.4 + 21i along c."]}, "run_times": {"this_property": ["r²SCAN single point with independent-particle optics (8 atoms, 972 k-points, 486-point k-mesh for the optics, 122 bands, k·p interpolation between the k-points, spin-polarised): 3.5 min on 4 vCPUs (AMD EPYC)."]}}